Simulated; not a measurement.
{"molecule": "MoCp2(OH)2", "what": "How bis(cyclopentadienyl)dihydroxomolybdenum ionises, takes up an electron and breaks into ions, in the gas", "formula": "C10H12MoO2", "ligands": {"Cp": "cyclopentadienyl", "OH": "hydroxo"}, "about": "Each species is calculated as one molecule in vacuum, in its lowest form found. Molecules are chosen to fill series, and some have never been made.", "series": ["The ions of MoCp2X2, in the gas", "The ions of MoCpₙ(OH)2, in the gas", "The ions of MoCp2(OH)ₙ, in the gas", "Ions by the loss of Cp from MoCp2X2, in the gas", "Ions by the loss of Cp from MoCp2(OH)ₙ, in the gas", "Ions by the loss of X from MoCp2X2, in the gas", "Ions by the loss of OH from MoCpₙ(OH)2, in the gas"], "method": {"program": "PySCF 2.15.1, with density fitting. Our own code converges most of its orbitals, by direct minimisation, moves the atoms, and does some of its sums in a faster order.", "structures": "Relaxed in ωB97X-D3(BJ) and def2-TZVP (def2-SVP on C and H past 12 atoms), with core potentials beyond Kr, and with diffuse s and p functions for an anion. Differences of its forces gave the harmonic vibrations. Hirshfeld's charges and spins rest on spherical, spin-restricted Hartree–Fock atoms in their ground configurations, with fractional fillings.", "search": "A neutral's shapes, conformers and spins were searched with the learned potential OrbMol-v2, and then with DFT. Each ion was relaxed in its likely spins, first in def2-SVP, from the neutral's structure, from forms that the potential proposed and, with up to 8 atoms, from stretched and bent ones. It's the lowest form that any start reached, even if its bonds changed. Other isomers weren't searched for, and may lie lower.", "energies": "Differences of single points on those structures, with all electrons and scalar relativity (X2C), in x2c-TZVPPall with diffuse s, p and d functions (on H, x2c-TZVPall with a diffuse s). Each electronic state is the lowest found in ωB97X-D3(BJ), and the other methods start from it. Open shells are unrestricted, and so is a singlet where that was found to lower it. The main method is ωB97M-V, whose VV10 term is added after convergence, and B2GP-PLYP is a double hybrid. Each species has the spin that is lowest in ωB97M-V, unless all three other functionals put another lower. PBE0, and r²SCAN more so, tend to spread a hole or an extra electron too widely, which makes such ions too stable. An anion counts only if it holds its electron, in ωB97M-V and at its own structure, since the energy of one that doesn't depends on the basis.", "shared_terms": "Every method's value includes the same spin–orbit shift, from two-component X2C with Boettger's screening, in a split-valence basis, with 30% exact and 70% non-collinear Slater exchange, whose spin part is scaled where a transition metal's spin would otherwise change. In tests that scaling itself lowered a state by up to 0.14 eV (2% of an ionisation energy), and which states had it isn't recorded. The shift can also miss much of a degenerate level's lowering, which matters most in small radicals of heavy metals. Adiabatic values and thresholds are for 0 K, with the same unscaled zero-point energies. Vertical ones have none. An affinity is positive where the anion lies below the neutral.", "neutrals_whose_search_was_refined_in_PBE0-D3(BJ)_in_dft": ["Cp", "OH"]}, "checks_against_measurements": ["On 24 measured vertical ionisation energies of transition metals' compounds (d⁰ and d¹⁰ halides and oxides, metallocenes and two carbonyls), ωB97M-V is off by a mean of 0.22 eV (2.3%), which passes the limit of 5% that was set beforehand, as do its trends. It had no case like this one, so this counts as unchecked.", "On 23 measured adiabatic ionisation energies of transition metals' compounds (small oxides, carbonyls, Cp compounds and three monofluorides), ωB97M-V is off by a mean of 0.22 eV (2.9%), which passes the limit of 5% that was set beforehand, as do its trends. It had no case like this one, so this counts as unchecked.", "On 36 measured adiabatic electron affinities of transition metals' compounds (mostly oxides and carbonyls, with only two halides), ωB97M-V is off by a mean of 0.20 eV (9.8%), which passes the limit of 12% that was set beforehand, as do its trends. It had no case like this one, so this counts as unchecked.", "On 14 measured vertical detachment energies (two thirds of them of metal halides' closed-shell anions), ωB97M-V is off by a mean of 0.13 eV (2.7%), but that is too few to judge. It gave no value for 1 more. Its mean signed error is -2.0%, and its largest is 0.22 eV. Its differences between related molecules are 17% off, and 5 of the 5 that are clearly not zero have the right sign. The other methods' mean errors are PBE0-D3(BJ) 11.1% on 14, r²SCAN-D4 15.0% on 14, B2GP-PLYP-D3(BJ) 5.4% on 14, CCSD(T) 1.2% on 14.", "On 16 measured thresholds of dissociative ionisation (of halomethanes, three hydrides and three carbonyls), ωB97M-V is off by a mean of 0.25 eV (2.1%), which passes the limit of 3% that was set beforehand, as do its trends. It had no case like this one, so this counts as unchecked.", "Vertical affinities and the other thresholds have no check of their own."], "check_of_the_search": "120 of these molecules, of up to 25 atoms, were drawn at random and calculated again from other starts, with twice the search. Of 63 main-group ones, 59 kept their ionisation energies and adiabatic affinity within 0.05 eV (about 0.5% of an ionisation energy), and in 1 a value changed by over 0.2 eV or only one search found the ion. Of 57 with a transition metal, 54 kept their ionisation energies and adiabatic affinity within 0.05 eV (about 0.5% of an ionisation energy), and in none a value changed by over 0.2 eV or only one search found the ion.", "check_in_a_second_code": "Psi4 1.11 repeated ωB97M-V's single points for 56 small molecules drawn at random, from its own first guess and with no search for the electronic state. Of 99 adiabatic ionisation energies and affinities, 88 agree within 0.02 eV (about 0.2% of an ionisation energy, or 1% of an affinity), and 9 differ by over 0.1 eV. In 8 of those Psi4's total energies are the higher, as they would be if it stopped in a higher state. The median difference is 0.3 meV. ", "doubts": ["Some of these results are doubtful; see the notes after them."], "ionisation": {"vertical_ionisation_energy": {"eV": {"ωB97M-V": 6.54, "PBE0-D3(BJ)": 6.39, "r²SCAN-D4": 6.33, "B2GP-PLYP-D3(BJ)": 6.41}, "agreement": "They agree on its sign, and span 0.21 eV (3% of ωB97M-V's).", "of_which_eV": {"spin–orbit": 0.0}}, "adiabatic_ionisation_energy": {"eV": {"ωB97M-V": 6.17, "PBE0-D3(BJ)": 6.05, "r²SCAN-D4": 5.98, "B2GP-PLYP-D3(BJ)": 6.08}, "agreement": "They agree on its sign, and span 0.19 eV (3% of ωB97M-V's).", "of_which_eV": {"zero-point": -0.01, "spin–orbit": 0.0}}, "the_ion's_relaxation_from_the_neutral's_structure_in_ωB97M-V_eV": -0.36, "the_orbital_that_is_emptied_in_ωB97M-V": {"percent_on": {"Mo 4d": 75, "C 2p": 15, "O 2p": 5}, "rms_radius_Å": 1.5, "without_that_electron_it_is_a": "doublet"}}, "attachment": {"adiabatic_electron_affinity": {"the_ion_is": "rearranged", "eV": {"ωB97M-V": 0.75, "PBE0-D3(BJ)": 0.71, "r²SCAN-D4": 0.71, "B2GP-PLYP-D3(BJ)": 0.34}, "agreement": "They agree on its sign, and span 0.41 eV (55% of ωB97M-V's).", "of_which_eV": {"zero-point": 0.24, "spin–orbit": 0.0}}, "anion's_vertical_detachment_energy": {"the_ion_is": "rearranged", "eV": {"ωB97M-V": 2.22, "PBE0-D3(BJ)": 2.04, "r²SCAN-D4": 1.87, "B2GP-PLYP-D3(BJ)": 1.96}, "agreement": "They agree on its sign, and span 0.35 eV (16% of ωB97M-V's).", "of_which_eV": {"spin–orbit": 0.0}}, "the_extra_electron's_orbital_in_the_relaxed_anion_in_ωB97M-V": {"percent_on": {"Mo 4d": 64, "C 2p": 18, "O 2p": 15}, "rms_radius_Å": 1.8, "without_that_electron_it_is_a": "triplet"}, "notes": ["At the neutral's structure, MoCp2(OH)2⁻ isn't bound in these calculations, so no vertical affinity is given.", "MoCp2(OH)2⁻ has 2 stretched or broken Mo–C bonds (3.74, 3.80 Å).", "A spectrum is unlikely to show the adiabatic value, since that form is so unlike the neutral, and a barrier may lie between them.", "With its dipole of 4.0 D in ωB97M-V, the neutral may hold an electron very weakly at its own structure, farther out than these bases reach."]}, "breaking": {"a_threshold_is": "The least energy that an electron has to bring, for two parts at rest in their lowest forms. An ion can appear later than that, since no barrier or rate of breaking is calculated, and attachment happens only at the molecule's resonances, which aren't calculated either. A negative threshold means that the step gives out energy. To break a bond into neutrals or an ion pair, an electron usually has to excite the molecule first, which can take several eV more than the energy given. Only the breaks that are listed were calculated, and another, such as one within a ligand or the loss of H2 or HX, may need less.", "breaks": [{"parts": [{"species": "MoCp(OH)2", "name": "(cyclopentadienyl)dihydroxomolybdenum", "spins": {"MoCp(OH)2": "doublet", "MoCp(OH)2⁺": "singlet", "MoCp(OH)2⁻": "triplet"}, "in_ωB97M-V_eV": {"adiabatic ionisation energy": 6.23, "adiabatic electron affinity": 0.78}}, {"species": "Cp", "name": "cyclopentadienyl radical", "spins": {"Cp": "doublet", "Cp⁺": "triplet", "Cp⁻": "singlet"}, "in_ωB97M-V_eV": {"adiabatic ionisation energy": 8.32, "adiabatic electron affinity": 1.78}}], "thresholds": [{"bond dissociation energy at 0 K": "MoCp2(OH)2 → MoCp(OH)2 + Cp", "eV": {"ωB97M-V": 2.32, "PBE0-D3(BJ)": 2.41, "r²SCAN-D4": 2.41, "B2GP-PLYP-D3(BJ)": 2.84}, "agreement": "They agree on its sign, and span 0.52 eV (22% of ωB97M-V's).", "of_which_eV": {"zero-point": -0.33, "spin–orbit": -0.01}}, {"dissociative ionisation": "e⁻ + MoCp2(OH)2 → MoCp(OH)2⁺ + Cp + 2 e⁻", "eV": {"ωB97M-V": 8.55, "PBE0-D3(BJ)": 8.65, "r²SCAN-D4": 8.6, "B2GP-PLYP-D3(BJ)": 8.92}, "agreement": "They agree on its sign, and span 0.37 eV (4% of ωB97M-V's).", "of_which_eV": {"zero-point": -0.25, "spin–orbit": -0.01}, "dissociation_energy_of_MoCp2(OH)2⁺_into_these_in_ωB97M-V_eV": 2.38}, {"dissociative ionisation": "e⁻ + MoCp2(OH)2 → MoCp(OH)2 + Cp⁺ + 2 e⁻", "eV": {"ωB97M-V": 10.64, "PBE0-D3(BJ)": 10.65, "r²SCAN-D4": 10.6, "B2GP-PLYP-D3(BJ)": 11.03}, "agreement": "They agree on its sign, and span 0.43 eV (4% of ωB97M-V's).", "of_which_eV": {"zero-point": -0.25, "spin–orbit": -0.01}, "dissociation_energy_of_MoCp2(OH)2⁺_into_these_in_ωB97M-V_eV": 4.47}, {"dissociative attachment": "e⁻ + MoCp2(OH)2 → MoCp(OH)2⁻ + Cp", "eV": {"ωB97M-V": 1.54, "PBE0-D3(BJ)": 1.6, "r²SCAN-D4": 1.59, "B2GP-PLYP-D3(BJ)": 1.98}, "agreement": "They agree on its sign, and span 0.44 eV (29% of ωB97M-V's).", "of_which_eV": {"zero-point": -0.39, "spin–orbit": 0.0}, "dissociation_energy_of_MoCp2(OH)2⁻_into_these_in_ωB97M-V_eV": 2.3}, {"dissociative attachment": "e⁻ + MoCp2(OH)2 → MoCp(OH)2 + Cp⁻", "eV": {"ωB97M-V": 0.54, "PBE0-D3(BJ)": 0.67, "r²SCAN-D4": 0.72, "B2GP-PLYP-D3(BJ)": 1.0}, "agreement": "They agree on its sign, and span 0.46 eV (85% of ωB97M-V's).", "of_which_eV": {"zero-point": -0.33, "spin–orbit": -0.01}, "dissociation_energy_of_MoCp2(OH)2⁻_into_these_in_ωB97M-V_eV": 1.29}, {"ion pair": "e⁻ + MoCp2(OH)2 → MoCp(OH)2⁺ + Cp⁻ + e⁻", "eV": {"ωB97M-V": 6.77, "PBE0-D3(BJ)": 6.91, "r²SCAN-D4": 6.92, "B2GP-PLYP-D3(BJ)": 7.08}, "agreement": "They agree on its sign, and span 0.31 eV (5% of ωB97M-V's).", "of_which_eV": {"zero-point": -0.24, "spin–orbit": -0.01}}]}, {"parts": [{"species": "MoCp2(OH)", "name": "bis(cyclopentadienyl)(hydroxo)molybdenum", "spins": {"MoCp2(OH)": "doublet", "MoCp2(OH)⁺": "singlet", "MoCp2(OH)⁻": "singlet"}, "in_ωB97M-V_eV": {"adiabatic ionisation energy": 5.62, "adiabatic electron affinity": 0.67}}, {"species": "OH", "name": "hydroxyl radical", "spins": {"OH": "doublet", "OH⁺": "triplet", "OH⁻": "singlet"}, "in_ωB97M-V_eV": {"adiabatic ionisation energy": 12.98, "adiabatic electron affinity": 1.7}}], "thresholds": [{"bond dissociation energy at 0 K": "MoCp2(OH)2 → MoCp2(OH) + OH", "eV": {"ωB97M-V": 2.87, "PBE0-D3(BJ)": 2.87, "r²SCAN-D4": 3.04, "B2GP-PLYP-D3(BJ)": 3.07}, "agreement": "They agree on its sign, and span 0.20 eV (7% of ωB97M-V's).", "of_which_eV": {"zero-point": -0.23, "spin–orbit": 0.0}}, {"dissociative ionisation": "e⁻ + MoCp2(OH)2 → MoCp2(OH)⁺ + OH + 2 e⁻", "eV": {"ωB97M-V": 8.49, "PBE0-D3(BJ)": 8.48, "r²SCAN-D4": 8.65, "B2GP-PLYP-D3(BJ)": 8.52}, "agreement": "They agree on its sign, and span 0.17 eV (2% of ωB97M-V's).", "of_which_eV": {"zero-point": -0.15, "spin–orbit": 0.0}, "dissociation_energy_of_MoCp2(OH)2⁺_into_these_in_ωB97M-V_eV": 2.32}, {"dissociative ionisation": "e⁻ + MoCp2(OH)2 → MoCp2(OH) + OH⁺ + 2 e⁻", "eV": {"ωB97M-V": 15.84, "PBE0-D3(BJ)": 15.83, "r²SCAN-D4": 16.04, "B2GP-PLYP-D3(BJ)": 16.0}, "agreement": "They agree on its sign, and span 0.21 eV (1% of ωB97M-V's).", "of_which_eV": {"zero-point": -0.27, "spin–orbit": 0.0}, "dissociation_energy_of_MoCp2(OH)2⁺_into_these_in_ωB97M-V_eV": 9.67}, {"dissociative attachment": "e⁻ + MoCp2(OH)2 → MoCp2(OH)⁻ + OH", "eV": {"ωB97M-V": 2.2, "PBE0-D3(BJ)": 2.18, "r²SCAN-D4": 2.34, "B2GP-PLYP-D3(BJ)": 2.2}, "agreement": "They agree on its sign, and span 0.16 eV (7% of ωB97M-V's).", "of_which_eV": {"zero-point": -0.31, "spin–orbit": 0.0}, "dissociation_energy_of_MoCp2(OH)2⁻_into_these_in_ωB97M-V_eV": 2.95}, {"dissociative attachment": "e⁻ + MoCp2(OH)2 → MoCp2(OH) + OH⁻", "eV": {"ωB97M-V": 1.16, "PBE0-D3(BJ)": 1.3, "r²SCAN-D4": 1.43, "B2GP-PLYP-D3(BJ)": 1.33}, "agreement": "They agree on its sign, and span 0.27 eV (23% of ωB97M-V's).", "of_which_eV": {"zero-point": -0.23, "spin–orbit": 0.0}, "dissociation_energy_of_MoCp2(OH)2⁻_into_these_in_ωB97M-V_eV": 1.92}, {"ion pair": "e⁻ + MoCp2(OH)2 → MoCp2(OH)⁺ + OH⁻ + e⁻", "eV": {"ωB97M-V": 6.79, "PBE0-D3(BJ)": 6.9, "r²SCAN-D4": 7.04, "B2GP-PLYP-D3(BJ)": 6.78}, "agreement": "They agree on its sign, and span 0.26 eV (4% of ωB97M-V's).", "of_which_eV": {"zero-point": -0.15, "spin–orbit": 0.0}}]}], "notes": ["In ωB97M-V the lowest dissociative ionisation here is e⁻ + MoCp2(OH)2 → MoCp2(OH)⁺ + OH + 2 e⁻, at 8.49 eV. Another is lower in r²SCAN-D4.", "In ωB97M-V the lowest dissociative attachment here is e⁻ + MoCp2(OH)2 → MoCp(OH)2 + Cp⁻, at 0.54 eV. It's the lowest in the other methods too."]}, "structures": [{"species": "MoCp2(OH)2", "spin": "singlet", "spins_relaxed": ["singlet", "triplet"], "starts_relaxed": {"by the learned potential": 66, "by DFT": 5}, "in_ωB97X-D3(BJ)": {"parts": [{"part": "Mo", "count": 1, "Hirshfeld_charge_e": 0.6}, {"part": "Cp", "count": 1, "distances_Å": {"Mo–C": [2.264, 2.283, 2.309, 2.354, 2.385]}, "Hirshfeld_charge_e": -0.01}, {"part": "Cp", "count": 1, "distances_Å": {"Mo–C": [2.261, 2.292, 2.296, 2.365, 2.377]}, "Hirshfeld_charge_e": -0.01}, {"part": "OH", "count": 1, "distances_Å": {"Mo–O": 1.992}, "Hirshfeld_charge_e": -0.3}, {"part": "OH", "count": 1, "distances_Å": {"Mo–O": 2.032}, "Hirshfeld_charge_e": -0.29}], "angles_degrees": {"Cp–Mo–Cp": [138], "Cp–Mo–O": [106, 107], "O–Mo–O": [75]}, "zero_point_energy_eV": 5.471, "atoms_Å": "Mo 0.000 0.000 0.000; C -0.381 -0.499 -2.195; C 0.930 -0.993 -1.921; C 1.772 0.085 -1.595; C 1.016 1.283 -1.629; C -0.309 0.921 -2.045; H -1.232 -1.078 -2.548; H 1.213 -2.042 -1.863; H 2.791 -0.004 -1.227; H 1.391 2.286 -1.439; H -1.105 1.617 -2.286; C -0.700 1.854 1.161; C -1.715 1.455 0.230; C -2.207 0.162 0.598; C -1.526 -0.196 1.797; C -0.625 0.828 2.139; H -0.146 2.789 1.165; H -2.105 2.071 -0.574; H -3.009 -0.395 0.117; H -1.600 -1.154 2.307; H 0.112 0.775 2.937; O 1.663 -0.128 1.090; H 1.717 -1.065 1.329; O 0.138 -1.960 0.520; H -0.591 -2.471 0.156"}}, {"species": "MoCp2(OH)2⁺", "spin": "doublet", "⟨S²⟩_in_ωB97M-V": 0.76, "starts_relaxed": {"by the learned potential": 35, "by DFT": 3}, "in_ωB97X-D3(BJ)": {"parts": [{"part": "Mo", "count": 1, "Hirshfeld_charge_e": 0.74, "Hirshfeld_spin": 0.77}, {"part": "Cp", "count": 1, "distances_Å": {"Mo–C": [2.314, 2.318, 2.326, 2.367, 2.384]}, "Hirshfeld_charge_e": 0.32, "Hirshfeld_spin": 0.03}, {"part": "Cp", "count": 1, "distances_Å": {"Mo–C": [2.313, 2.33, 2.347, 2.353, 2.366]}, "Hirshfeld_charge_e": 0.33, "Hirshfeld_spin": 0.02}, {"part": "OH", "count": 2, "distances_Å": {"Mo–O": 1.953}, "Hirshfeld_charge_e": -0.2, "Hirshfeld_spin": 0.08}], "angles_degrees": {"Cp–Mo–Cp": [134], "Cp–Mo–O": [104, 109], "O–Mo–O": [87]}, "zero_point_energy_eV": 5.46, "atoms_Å": "Mo 0.000 0.000 0.000; C -1.620 0.972 -1.343; C -2.265 0.503 -0.158; C -1.783 1.285 0.925; C -0.814 2.181 0.430; C -0.692 1.980 -0.976; H -1.811 0.618 -2.355; H -3.019 -0.281 -0.093; H -2.061 1.151 1.969; H -0.199 2.853 1.024; H -0.016 2.519 -1.641; C 0.525 -0.912 -2.105; C -0.517 -1.709 -1.522; C -0.010 -2.304 -0.349; C 1.341 -1.874 -0.196; C 1.676 -1.047 -1.301; H 0.453 -0.320 -3.018; H -1.524 -1.836 -1.917; H -0.563 -2.924 0.355; H 1.989 -2.125 0.642; H 2.621 -0.528 -1.453; O -0.061 -0.678 1.830; H 0.142 -0.022 2.509; O 1.560 1.040 0.553; H 2.200 0.552 1.085"}}, {"species": "MoCp2(OH)2⁻", "spin": "quartet", "⟨S²⟩_in_ωB97M-V": 3.77, "spins_relaxed": ["doublet", "quartet"], "electronic_energies_of_other_low_spins_over_this_one_eV": {"doublet": {"ωB97M-V": 0.04, "PBE0-D3(BJ)": 0.08, "r²SCAN-D4": 0.02, "B2GP-PLYP-D3(BJ)": -0.12}}, "starts_relaxed": {"by the learned potential": 70, "by DFT": 6}, "in_ωB97X-D3(BJ)": {"parts": [{"part": "Mo", "count": 1, "Hirshfeld_charge_e": 0.59, "Hirshfeld_spin": 2.33}, {"part": "Cp", "count": 1, "distances_Å": {"Mo–C": [2.358, 2.944, 3.068, 3.736, 3.798]}, "Hirshfeld_charge_e": -0.59, "Hirshfeld_spin": 0.12}, {"part": "Cp", "count": 1, "distances_Å": {"Mo–C": [2.343, 2.358, 2.358, 2.366, 2.37]}, "Hirshfeld_charge_e": -0.3, "Hirshfeld_spin": 0.27}, {"part": "OH", "count": 1, "distances_Å": {"Mo–O": 2.012}, "Hirshfeld_charge_e": -0.35, "Hirshfeld_spin": 0.15}, {"part": "OH", "count": 1, "distances_Å": {"Mo–O": 2.031}, "Hirshfeld_charge_e": -0.35, "Hirshfeld_spin": 0.13}], "angles_degrees": {"Cp–Mo–Cp": [105], "Cp–Mo–O": [105, 106, 125, 126], "O–Mo–O": [87]}, "zero_point_energy_eV": 5.232, "atoms_Å": "Mo 0.000 0.000 0.000; C -0.137 1.418 -1.879; C 0.897 2.405 -1.680; C 0.301 3.581 -1.229; C -1.116 3.372 -1.160; C -1.387 2.067 -1.571; H -0.053 0.559 -2.551; H 1.966 2.248 -1.851; H 0.827 4.496 -0.937; H -1.851 4.100 -0.804; H -2.367 1.591 -1.648; C -0.831 -0.422 2.166; C 0.590 -0.423 2.244; C 1.050 0.893 1.928; C -0.089 1.686 1.625; C -1.258 0.885 1.798; H -1.476 -1.290 2.305; H 1.219 -1.285 2.471; H 2.090 1.215 1.871; H -0.075 2.714 1.266; H -2.284 1.207 1.622; O -1.230 -1.310 -0.904; H -0.677 -1.852 -1.481; O 1.540 -0.962 -0.909; H 2.054 -0.383 -1.481"}}], "notes_on_the_results": {"doubts": ["The methods disagree on the spin of MoCp2(OH)2⁻: the doublet is lower in B2GP-PLYP-D3(BJ), by up to 0.12 eV. The relaxed MoCp2(OH)2⁻ is taken as the quartet in every method.", "The methods disagree on the spin of MoCp(OH)2: the quartet is lower in PBE0-D3(BJ) and r²SCAN-D4, by up to 0.10 eV. The relaxed MoCp(OH)2 is taken as the doublet in every method.", "The methods disagree on the spin of MoCp(OH)2⁺: the triplet is lower in r²SCAN-D4, by up to 0.03 eV. The relaxed MoCp(OH)2⁺ is taken as the singlet in every method."]}, "run_times": ["search over shapes, conformers and spins, with the learned potential OrbMol-v2, 3 runs (15 to 25 atoms): 85 to 273 s each on 4 vCPUs (AMD EPYC, Intel Xeon).", "ωB97X-D3(BJ) relaxations of a neutral species, with its vibrations, and its single points in four functionals and with spin–orbit coupling, and its ions at that structure, its Hartree–Fock orbitals and its dipole in small fields, in PySCF, 2 runs (23 to 25 atoms): 3,167 to 5,801 s each on 16 vCPUs (AMD EPYC).", "search over the ions' shapes, conformers and spins, with the learned potential OrbMol-v2, 4 runs (10 to 25 atoms): 28 to 562 s each on 4 vCPUs (AMD EPYC, Intel Xeon).", "ωB97X-D3(BJ) relaxations of a cation, with its vibrations, and its single points in four functionals and with spin–orbit coupling, in PySCF, 2 runs (23 to 25 atoms): 2,864 to 3,315 s each on 16 vCPUs (AMD EPYC).", "ωB97X-D3(BJ) relaxations of an anion, with its vibrations, and its single points in four functionals and with spin–orbit coupling, in PySCF, 2 runs (23 to 25 atoms): 6,539 to 7,175 s each on 16 vCPUs (AMD EPYC).", "ωB97X-D3(BJ) relaxations of a neutral species, with its vibrations, and its single points in four functionals and with spin–orbit coupling, and its ions at that structure, its Hartree–Fock orbitals and its dipole in small fields, in PySCF (15 atoms): 2,058 s on 8 vCPUs (AMD EPYC).", "ωB97X-D3(BJ) relaxations of a cation, with its vibrations, and its single points in four functionals and with spin–orbit coupling, in PySCF (15 atoms): 2,312 s on 8 vCPUs (AMD EPYC).", "ωB97X-D3(BJ) relaxations of an anion, with its vibrations, and its single points in four functionals and with spin–orbit coupling, in PySCF (15 atoms): 1,925 s on 8 vCPUs (Intel Xeon).", "ωB97X-D3(BJ) relaxations of a neutral species, with its vibrations, and its single points in four functionals and with spin–orbit coupling, and its ions at that structure, its Hartree–Fock orbitals and its dipole in small fields, in PySCF, 2 runs (2 to 10 atoms): 21 to 519 s each on 4 vCPUs (AMD EPYC).", "ωB97X-D3(BJ) relaxations of a cation, with its vibrations, and its single points in four functionals and with spin–orbit coupling, in PySCF, 2 runs (2 to 10 atoms): 16 to 537 s each on 4 vCPUs (AMD EPYC).", "ωB97X-D3(BJ) relaxations of an anion, with its vibrations, and its single points in four functionals and with spin–orbit coupling, in PySCF, 2 runs (2 to 10 atoms): 16 to 441 s each on 4 vCPUs (AMD EPYC)."]}